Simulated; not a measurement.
{"formula": "Ga2Al5", "space_group": "R-3m", "property": "relaxed structure and formation energy", "method": {"name": "r²SCAN", "program": "dft", "known_error": "On alloys and other crystals with few anions or none in our tests, it missed measured formation enthalpies by 0.05 eV per atom and volumes by 1.5% on average. Its competing phases and elements may have used any of our builds. Put on one zero, their energies agreed within 0.13 meV per atom in nine of ten, but about one magnetic run in fifty ended in another state."}, "notes": ["A learned potential took the relaxation's first steps, and DFT finished it. No distortion of lower symmetry was looked for, except any that an order of spins or orbitals brings, so the crystal may be unstable against one.", "The hull is built from a list of measured and predicted phases of these elements, in the same method. Most of those were relaxed by a learned potential and then loosely by DFT, which in a few left the potential's cell as it was.", "The states at the Fermi level are averaged over about 0.1 eV.", "A label such as Al1 counts that element's sites, in the structure's order.", "The formation energy is relative to α-Ga and fcc Al.", "Our list of phases has no other structure of this formula, so none was compared."], "values": {"formation_energy_eV_per_atom": 0.156, "energy_above_hull_meV_per_atom": 156, "cohesive_energy_eV_per_atom": 3.22, "band_gap_eV": 0.0, "states_at_fermi_level_per_eV_per_atom": 0.39, "unenhanced_sommerfeld_coefficient_mJ_per_K2_per_mol_of_atoms": 0.92, "density_g_per_cm3": 3.9, "volume_Å3_per_atom": 16.69, "magnetic_order": "none", "dimensions_of_bonding": 3, "is_polar": false, "nearest_neighbours_Å": {"Al–Al": 2.73, "Ga–Al": 2.78}, "neighbours": {"Ga": "11 Al (5 at 2.78 to 2.83 and 6 at 3.22 to 3.25 Å) and 3 Ga at 2.79 Å", "Al1": "12 Al (6 at 2.77 and 6 at 3.22 Å) and 2 Ga at 2.78 Å", "Al2": "10 Al (7 at 2.73 to 2.81 and 3 at 3.16 Å) and 4 Ga (1 at 2.83 and 3 at 3.25 Å)", "Al3": "8 Al (5 at 2.73 to 2.81 and 3 at 3.22 Å) and 6 Ga (3 at 2.79 and 3 at 3.22 Å)"}, "lowest_mixture_of_other_formulas": [{"formula": "Al", "share_of_atoms": 0.714}, {"formula": "Ga", "share_of_atoms": 0.286}], "energy_above_that_mixture_meV_per_atom": 156}, "structure": {"cell": {"a": 4.559, "c": 19.47}, "sites": [["Ga", "6c", 0, 0, 0.1429], ["Al", "3a", 0, 0, 0], ["Al", "6c", 0, 0, 0.2883], ["Al", "6c", 0, 0, 0.4284]], "relaxed_in": "r²SCAN", "before_relaxation": {"source": "a calculated one from the Alexandria database", "space_group": "R-3m", "cell": {"a": 4.681, "c": 19.374}, "sites": [["Ga", "6c", 0, 0, 0.1439], ["Al", "3a", 0, 0, 0], ["Al", "6c", 0, 0, 0.2881], ["Al", "6c", 0, 0, 0.4288]]}}, "notes_on_the_results": {"notes": ["No moments survive from a start with parallel spins."]}, "run_times": {"relaxation_and_ground_state": ["The learned potential PET-MAD, first guess at the structure, which DFT may not use (7 atoms): 8 s on 4 vCPUs (AMD EPYC).", "r²SCAN single point, 4 runs (7 atoms): from 7 s (320 k-points, light settings) to 12 s (864 k-points) on 4 vCPUs (Intel Xeon), summing to 38 s.", "r²SCAN relaxation (7 atoms, 320 k-points, 5 steps): 15 s on 4 vCPUs (Intel Xeon).", "r²SCAN relaxation (7 atoms, 864 k-points, 4 steps): 8 s on 16 vCPUs (Intel Xeon).", "r²SCAN single point with band energies (7 atoms, 392 k-points, bands at 213 k-points): 13 s on 4 vCPUs (Intel Xeon).", "Together these used 7.1 vCPU-minutes."]}}